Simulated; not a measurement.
{"series": "Ions by the loss of NtBu from M(NtBu)(OH)2, in the gas", "what_changes": "the central atom, M", "about": "These values are gathered from the members' own records, and the series may have further members that aren't given here. A pair of members is compared in the methods that have both. The methods disagree on it if two put it in opposite orders, each by more than any stated margin, and it's otherwise too close to tell if one is within that margin. Signs are counted likewise. A percentage is null where the mean size is within the margin. Agreement between methods doesn't show that they're right.", "quantities": [{"quantity": "the threshold at 0 K of dissociative attachment, with the electron on what is lost, in eV", "methods_and_checks": ["A threshold is the least energy that an electron has to bring for the parts at rest, with no barrier or resonance calculated, and a negative one means that the step gives out energy. Single points in PySCF, in a triple-zeta basis with diffuse functions (quadruple zeta for CCSD(T)), on ωB97X-D3(BJ) structures, with a shared spin–orbit shift and, unless the value is vertical, zero-point energy. A member may never have been made. Each ion has the lowest form that any start reached. Other isomers weren't searched for, and may lie lower. Thresholds of attachment aren't checked against measurements."], "members": [{"member": "e⁻ + Nb(NtBu)(OH)2 → Nb(OH)2 + NtBu⁻", "ωB97M-V": 4.81, "PBE0-D3(BJ)": 4.79, "r²SCAN-D4": 4.79, "B2GP-PLYP-D3(BJ)": 5.2}, {"member": "e⁻ + Ta(NtBu)(OH)2 → Ta(OH)2 + NtBu⁻", "note": "The methods disagree on the spin of Ta(OH)2: the quartet is lower in PBE0-D3(BJ), by up to 0.06 eV. The relaxed Ta(OH)2 is taken as the doublet in every method. In the reference determinant of B2GP-PLYP-D3(BJ), Ta(OH)2 is a mixture of spins (⟨S²⟩ is 1.27, against 0.75 for a pure doublet), which makes B2GP-PLYP-D3(BJ) less sure.", "ωB97M-V": 5.28, "PBE0-D3(BJ)": 5.53, "r²SCAN-D4": 5.44, "B2GP-PLYP-D3(BJ)": 5.77}, {"member": "e⁻ + Mo(NtBu)(OH)2 → Mo(OH)2 + NtBu⁻", "note": "The methods disagree on the spin of Mo(NtBu)(OH)2: the triplet is lower in PBE0-D3(BJ) and r²SCAN-D4, by up to 0.09 eV. The relaxed Mo(NtBu)(OH)2 is taken as the singlet in every method.", "ωB97M-V": 4.46, "PBE0-D3(BJ)": 4.32, "r²SCAN-D4": 4.36, "B2GP-PLYP-D3(BJ)": 5.0}], "agreement": {"margin": 0.05, "all methods": {"on_each_member's_sign": {"agree": 3, "disagree": 0}, "on_each_pair's_order": {"agree": 3, "disagree": 0}}, "PBE0-D3(BJ) against ωB97M-V": {"on_each_member's_sign": {"agree": 3, "disagree": 0}, "on_each_pair's_order": {"agree": 3, "disagree": 0}, "mean_difference": 0.03, "mean_absolute_difference_as_percent_of_the_mean_size": 2.8, "mean_absolute_difference_in_changes_between_members_as_percent_of_their_mean_size": 47.6}, "r²SCAN-D4 against ωB97M-V": {"on_each_member's_sign": {"agree": 3, "disagree": 0}, "on_each_pair's_order": {"agree": 3, "disagree": 0}, "mean_difference": 0.0133, "mean_absolute_difference_as_percent_of_the_mean_size": 1.9, "mean_absolute_difference_in_changes_between_members_as_percent_of_their_mean_size": 31.7}, "B2GP-PLYP-D3(BJ) against ωB97M-V": {"on_each_member's_sign": {"agree": 3, "disagree": 0}, "on_each_pair's_order": {"agree": 3, "disagree": 0}, "mean_difference": 0.473, "mean_absolute_difference_as_percent_of_the_mean_size": 9.8, "mean_absolute_difference_in_changes_between_members_as_percent_of_their_mean_size": 18.3}}}, {"quantity": "the threshold at 0 K of dissociative ionisation, in eV", "methods_and_checks": ["A threshold is the least energy that an electron has to bring for the parts at rest, with no barrier or resonance calculated, and a negative one means that the step gives out energy. Single points in PySCF, in a triple-zeta basis with diffuse functions (quadruple zeta for CCSD(T)), on ωB97X-D3(BJ) structures, with a shared spin–orbit shift and, unless the value is vertical, zero-point energy. A member may never have been made. Each ion has the lowest form that any start reached. Other isomers weren't searched for, and may lie lower. The check that follows covers only the members that are marked as within it. On 16 measured thresholds of dissociative ionisation (of halomethanes, three hydrides and three carbonyls), ωB97M-V is off by a mean of 0.25 eV (2.1%), which passes the limit of 3% that was set beforehand, as do its trends."], "members": [{"member": "e⁻ + Nb(NtBu)(OH)2 → Nb(OH)2⁺ + NtBu + 2 e⁻", "ωB97M-V": 11.99, "PBE0-D3(BJ)": 12.09, "r²SCAN-D4": 12.41, "B2GP-PLYP-D3(BJ)": 12.49}, {"member": "e⁻ + Ta(NtBu)(OH)2 → Ta(OH)2⁺ + NtBu + 2 e⁻", "note": "The singlet of Ta(OH)2⁺ lies too close to its triplet to be sure of its spin.", "ωB97M-V": 12.65, "PBE0-D3(BJ)": 12.59, "r²SCAN-D4": 12.6, "B2GP-PLYP-D3(BJ)": 12.94}, {"member": "e⁻ + Mo(NtBu)(OH)2 → Mo(OH)2⁺ + NtBu + 2 e⁻", "note": "The methods disagree on the spin of Mo(NtBu)(OH)2: the triplet is lower in PBE0-D3(BJ) and r²SCAN-D4, by up to 0.09 eV. The relaxed Mo(NtBu)(OH)2 is taken as the singlet in every method.", "ωB97M-V": 11.8, "PBE0-D3(BJ)": 11.6, "r²SCAN-D4": 11.66, "B2GP-PLYP-D3(BJ)": 12.21}], "agreement": {"margin": 0.05, "all methods": {"on_each_member's_sign": {"agree": 3, "disagree": 0}, "on_each_pair's_order": {"agree": 3, "disagree": 0}}, "PBE0-D3(BJ) against ωB97M-V": {"on_each_member's_sign": {"agree": 3, "disagree": 0}, "on_each_pair's_order": {"agree": 3, "disagree": 0}, "mean_difference": -0.0533, "mean_absolute_difference_as_percent_of_the_mean_size": 1.0, "mean_absolute_difference_in_changes_between_members_as_percent_of_their_mean_size": 35.3}, "r²SCAN-D4 against ωB97M-V": {"on_each_member's_sign": {"agree": 3, "disagree": 0}, "on_each_pair's_order": {"agree": 3, "disagree": 0}, "mean_difference": 0.0767, "mean_absolute_difference_as_percent_of_the_mean_size": 1.7, "mean_absolute_difference_in_changes_between_members_as_percent_of_their_mean_size": 65.9}, "B2GP-PLYP-D3(BJ) against ωB97M-V": {"on_each_member's_sign": {"agree": 3, "disagree": 0}, "on_each_pair's_order": {"agree": 3, "disagree": 0}, "mean_difference": 0.4, "mean_absolute_difference_as_percent_of_the_mean_size": 3.3, "mean_absolute_difference_in_changes_between_members_as_percent_of_their_mean_size": 24.7}}}, {"quantity": "the threshold at 0 K of dissociative attachment, with the electron on what remains, in eV", "methods_and_checks": ["A threshold is the least energy that an electron has to bring for the parts at rest, with no barrier or resonance calculated, and a negative one means that the step gives out energy. Single points in PySCF, in a triple-zeta basis with diffuse functions (quadruple zeta for CCSD(T)), on ωB97X-D3(BJ) structures, with a shared spin–orbit shift and, unless the value is vertical, zero-point energy. A member may never have been made. Each ion has the lowest form that any start reached. Other isomers weren't searched for, and may lie lower. Thresholds of attachment aren't checked against measurements."], "members": [{"member": "e⁻ + Nb(NtBu)(OH)2 → Nb(OH)2⁻ + NtBu", "note": "In the reference determinant of B2GP-PLYP-D3(BJ), Nb(OH)2⁻ is a mixture of spins (⟨S²⟩ is 2.42, against 2.00 for a pure triplet), which makes B2GP-PLYP-D3(BJ) less sure.", "ωB97M-V": 4.58, "PBE0-D3(BJ)": 4.73, "r²SCAN-D4": 4.87, "B2GP-PLYP-D3(BJ)": 5.1}, {"member": "e⁻ + Ta(NtBu)(OH)2 → Ta(OH)2⁻ + NtBu", "note": "In the reference determinant of B2GP-PLYP-D3(BJ), Ta(OH)2⁻ is a mixture of spins (⟨S²⟩ is 2.22, against 2.00 for a pure triplet), which makes B2GP-PLYP-D3(BJ) less sure.", "ωB97M-V": 5.19, "PBE0-D3(BJ)": 5.3, "r²SCAN-D4": 5.45, "B2GP-PLYP-D3(BJ)": 5.62}, {"member": "e⁻ + Mo(NtBu)(OH)2 → Mo(OH)2⁻ + NtBu", "note": "The methods disagree on the spin of Mo(NtBu)(OH)2: the triplet is lower in PBE0-D3(BJ) and r²SCAN-D4, by up to 0.09 eV. The relaxed Mo(NtBu)(OH)2 is taken as the singlet in every method. In the reference determinant of B2GP-PLYP-D3(BJ), Mo(OH)2⁻ is a mixture of spins (⟨S²⟩ is 4.06, against 3.75 for a pure quartet), which makes B2GP-PLYP-D3(BJ) less sure.", "ωB97M-V": 3.9, "PBE0-D3(BJ)": 3.94, "r²SCAN-D4": 4.12, "B2GP-PLYP-D3(BJ)": 4.52}], "agreement": {"margin": 0.05, "all methods": {"on_each_member's_sign": {"agree": 3, "disagree": 0}, "on_each_pair's_order": {"agree": 3, "disagree": 0}}, "PBE0-D3(BJ) against ωB97M-V": {"on_each_member's_sign": {"agree": 3, "disagree": 0}, "on_each_pair's_order": {"agree": 3, "disagree": 0}, "mean_difference": 0.1, "mean_absolute_difference_as_percent_of_the_mean_size": 2.2, "mean_absolute_difference_in_changes_between_members_as_percent_of_their_mean_size": 8.5}, "r²SCAN-D4 against ωB97M-V": {"on_each_member's_sign": {"agree": 3, "disagree": 0}, "on_each_pair's_order": {"agree": 3, "disagree": 0}, "mean_difference": 0.257, "mean_absolute_difference_as_percent_of_the_mean_size": 5.6, "mean_absolute_difference_in_changes_between_members_as_percent_of_their_mean_size": 5.4}, "B2GP-PLYP-D3(BJ) against ωB97M-V": {"on_each_member's_sign": {"agree": 3, "disagree": 0}, "on_each_pair's_order": {"agree": 3, "disagree": 0}, "mean_difference": 0.523, "mean_absolute_difference_as_percent_of_the_mean_size": 11.5, "mean_absolute_difference_in_changes_between_members_as_percent_of_their_mean_size": 14.7}}}]}